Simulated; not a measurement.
{"formula": "SrMgCu10", "space_group": "Pmmm", "property": "relaxed structure and formation energy", "method": {"name": "r²SCAN", "program": "dft", "known_error": "On alloys and other crystals with few anions or none in our tests, it missed measured formation enthalpies by 0.05 eV per atom and volumes by 1.5% on average. Its competing phases and elements may have used any of our builds. Put on one zero, their energies agreed within 0.13 meV per atom in nine of ten, but about one magnetic run in fifty ended in another state."}, "notes": ["A learned potential took the relaxation's first steps, and DFT finished it. No distortion of lower symmetry was looked for, except any that an order of spins or orbitals brings, so the crystal may be unstable against one.", "The hull is built from a list of measured and predicted phases of these elements, in the same method. Most of those were relaxed by a learned potential and then loosely by DFT, which in a few left the potential's cell as it was.", "In our tests the cohesive energies of 22 transition metals missed by 0.4 eV per atom on average, and a compound carries its elements' errors in proportion.", "The states at the Fermi level are averaged over about 0.1 eV.", "A label such as Cu1 counts that element's sites, in the structure's order.", "The formation energy is relative to fcc Sr (ferromagnetic in r²SCAN, unlike the real metal; the moments lower that metal by about 8 meV per Sr atom), hcp Mg and fcc Cu.", "Our list of phases has no other structure of this formula, so none was compared."], "structure": {"cell": {"a": 4.04, "b": 4.993, "c": 8.671}, "sites": [["Sr", "1a", 0, 0, 0], ["Mg", "1g", 0, 0.5, 0.5], ["Cu", "1d", 0.5, 0, 0.5], ["Cu", "1f", 0.5, 0.5, 0], ["Cu", "2q", 0, 0, 0.347], ["Cu", "2r", 0, 0.5, 0.1893], ["Cu", "4v", 0.5, 0.2545, 0.2605]], "relaxed_in": "r²SCAN", "before_relaxation": {"source": "a calculated one from the Alexandria database", "space_group": "Pmmm", "cell": {"a": 4.092, "b": 5.055, "c": 8.783}, "sites": [["Sr", "1a", 0, 0, 0], ["Mg", "1g", 0, 0.5, 0.5], ["Cu", "1d", 0.5, 0, 0.5], ["Cu", "1f", 0.5, 0.5, 0], ["Cu", "2q", 0, 0, 0.3479], ["Cu", "2r", 0, 0.5, 0.1892], ["Cu", "4v", 0.5, 0.254, 0.2596]]}}, "values": {"formation_energy_eV_per_atom": -0.031, "energy_above_hull_meV_per_atom": 29, "cohesive_energy_eV_per_atom": 3.57, "band_gap_eV": 0.0, "states_at_fermi_level_per_eV_per_atom": 0.3, "unenhanced_sommerfeld_coefficient_mJ_per_K2_per_mol_of_atoms": 0.71, "density_g_per_cm3": 7.09, "volume_Å3_per_atom": 14.58, "magnetic_order": "none", "dimensions_of_bonding": 3, "is_polar": false, "nearest_neighbours_Å": {"Cu–Cu": 2.42, "Mg–Cu": 2.69, "Sr–Cu": 2.99}, "neighbours": {"Sr": "18 Cu at 2.99 to 3.29 Å", "Mg": "18 Cu at 2.69 to 3.21 Å", "Cu1": "8 Cu (4 at 2.42 and 4 at 2.43 Å) and 4 Mg at 3.21 Å [distorted icosahedron]", "Cu2": "8 Cu (4 at 2.57 and 4 at 2.60 Å) and 4 Sr at 3.21 Å [distorted icosahedron]", "Cu3": "9 Cu at 2.42 to 2.85 Å, 2 Mg at 2.83 Å and 1 Sr at 3.01 Å", "Cu4": "8 Cu (4 at 2.44, 2 at 2.60 and 2 at 2.85 Å), 1 Mg at 2.69 Å and 2 Sr at 2.99 Å", "Cu5": "8 Cu at 2.43 to 2.57 Å, 2 Mg at 3.15 Å and 2 Sr at 3.29 Å [distorted icosahedron]"}, "lowest_mixture_of_other_formulas": [{"formula": "SrCu13", "space_group": "Fm-3c", "share_of_atoms": 0.583, "formation_energy_eV_per_atom": -0.031, "structure_is_by_analogy": true}, {"formula": "MgCu2", "space_group": "Fd-3m", "share_of_atoms": 0.25, "formation_energy_eV_per_atom": -0.126, "structure_is_from": "the Materials Project"}, {"formula": "SrCu3", "space_group": "R-3m", "share_of_atoms": 0.167, "formation_energy_eV_per_atom": -0.062, "structure_is_from": "OQMD"}], "energy_above_that_mixture_meV_per_atom": 29}, "notes_on_the_results": {"notes": ["The relaxed crystal is itself among the listed phases, one from Alexandria.", "No lower state came from starting with parallel spins."]}, "run_times": {"relaxation_and_ground_state": ["The learned potential PET-MAD, first guess at the structure, which DFT may not use (12 atoms): 13 s on 4 vCPUs (AMD EPYC).", "r²SCAN single point, 4 runs (12 atoms): from 15 s (180 k-points, light settings) to 38 s (504 k-points) on 4 vCPUs (Intel Xeon), summing to 1.7 min.", "r²SCAN single point (12 atoms, 180 k-points, spin-polarised, light settings): 3 s on one H100 GPU.", "r²SCAN relaxation (12 atoms, 210 k-points, 4 steps): 17 s on 4 vCPUs (AMD EPYC 9R45).", "r²SCAN relaxation (12 atoms, 504 k-points, 6 steps): 4 s on one H100 GPU.", "r²SCAN single point with band energies (12 atoms, 252 k-points, bands at 236 k-points): 43 s on 4 vCPUs (Intel Xeon 6975P-C).", "Together these used 12 vCPU-minutes and 7 s of an H100."]}}